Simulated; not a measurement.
{"formula": "AgZn3InS5", "space_group": "P1", "property": "self-trapping of a carrier as a small polaron", "of": {"carrier": "electron"}, "method": {"name": "r²SCAN supercell at one k-point, searched from several distortions in PBEsol, with the carrier's self-interaction avoided by taking its energy from an orbital of the distorted, neutral cell and its forces from a run with a twentieth of it, and corrected for the cell's size", "program": "VASP 6.6.1, with our DFT code for the permittivities, and pydefect 0.10.1 for the correction", "known_error": "In 34 cases in oxides and halides, of which only three were free holes, it agreed with measurement on whether a carrier traps itself."}, "notes": ["A starting distortion around a single atom was calculated for In, and for no other element.", "The remaining notes are on the crystal's structure and ground state.", "r²SCAN puts Cu's and Ag's filled d levels too high, so such a compound's gap is typically 0.6 to 1.1 eV too narrow, and can close."], "structure": {"cell": {"a": 6.433, "b": 6.788, "c": 10.397, "alpha": 70.84, "beta": 89.95, "gamma": 89.91}, "sites": [["Ag", "1a", 0, 0, 0], ["Ag", "1a", 0.498, 0.5224, 0.6046], ["Zn", "1a", 0.0013, 0.1942, 0.5921], ["Zn", "1a", 0.4951, 0.9396, 0.7926], ["Zn", "1a", 0.4966, 0.3366, 0.0077], ["Zn", "1a", 0.496, 0.1272, 0.4069], ["Zn", "1a", 0.9893, 0.3921, 0.2111], ["Zn", "1a", 0.9945, 0.8012, 0.4052], ["In", "1a", 0.4966, 0.7371, 0.1987], ["In", "1a", 0.9962, 0.603, 0.803], ["S", "1a", 0.3585, 0.8151, 0.3969], ["S", "1a", 0.3602, 0.1768, 0.5982], ["S", "1a", 0.3605, 0.3867, 0.2072], ["S", "1a", 0.3802, 0.6019, 0.8181], ["S", "1a", 0.3932, 0.0177, 0.9891], ["S", "1a", 0.8579, 0.9498, 0.785], ["S", "1a", 0.8591, 0.3456, 0.0143], ["S", "1a", 0.8622, 0.1266, 0.4004], ["S", "1a", 0.8807, 0.7168, 0.2165], ["S", "1a", 0.8926, 0.5239, 0.596]], "relaxed_in": "r²SCAN", "starting_structure": "a calculated one from the Materials Project"}, "values": {"trapping_energy_eV": 0.0}, "ground_state": {"method": "r²SCAN", "program": "our DFT code", "energy_above_hull_meV_per_atom": 15, "magnetic_order": "none"}, "notes_on_the_results": {"notes": ["The supercell has 80 atoms, and its images lie 12.2 Å apart. In that cell, at one mean-value k-point, away from Γ, VASP relaxed two starting distortions with PBEsol, and then with r²SCAN the lowest that stayed localised. In r²SCAN, at that k-point, the undistorted cell's lowest empty orbital is 55% on S, 23% on In, 16% on Zn and 6% on Ag, counting only what lies within spheres about the atoms, which would miss much of it if it is s-like. The electron's level is the energy of the lowest empty orbital of the distorted, neutral cell.", "A localised electron is only metastable, and costs 0.44 eV more than a free one at the conduction-band bottom. So the trapping energy is given as 0. Its level lies 0.24 eV below that edge, and the distortion costs 0.68 eV.", "38% of its orbital is on one In, with 46% in all on four S nearby. The In's 4 bonds to S, of 2.46 to 2.51 Å, lengthen by between 0.14 and 0.20 Å.", "These energies already include pydefect's correction for the cell's small size, mostly for the ions' polarisation beyond it. It lowers the electron's energy by 0.09 eV and deepens its level by 0.19 eV, but those parts depend on the supercell, and only the totals belong to the crystal. The correction uses a high-frequency permittivity of 5.7 to 5.8 by axis, and a static permittivity of 8.7 to 9.1 by axis."]}, "run_times": {"this_property": ["Our DFT code, r²SCAN single point (20 atoms, 24 k-points): 15 s on 4 vCPUs (AMD EPYC).", "Our DFT code, r²SCAN DFPT Γ-point phonons, permittivity and Born charges with their ground state (20 atoms, 36 k-points, further k-points of its own for the field's response): 11 s on one H100 GPU.", "pydefect, finite-size charge corrections, 3 runs: 2 to 3 s each on 4 vCPUs (AMD EPYC), summing to 8 s."]}}